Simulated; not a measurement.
{"formula": "C10H8Cl2N2S2Sn", "space_group": "C2/c", "property": "band gap under pressure", "method": {"name": "r²SCAN+rVV10, from cells of slightly less and more volume with the shape and atoms relaxed, at 0 K", "program": "dft", "known_error": "In our tests of r²SCAN on nine mostly stiff crystals without moments, the gap's dE/d ln V was on average 1.0 eV from the measured one and its dE/dP 7 meV per GPa, though a soft crystal's error per GPa can be many times that."}, "notes": ["Its molecules, chains or layers are only weakly bound to one another, so the modulus, and any slope per GPa, is rough.", "The slopes leave out spin–orbit coupling, which can change them.", "The remaining notes are on the crystal's structure and ground state.", "In a crystal of molecules, the gap in r²SCAN+rVV10 was typically 35 to 45% narrower than by G₀W₀ in our tests."], "caution": "Some of these results are doubtful; see the notes after them.", "structure": {"cell": {"a": 6.236, "b": 12.81, "c": 16.393, "beta": 100.11}, "sites": [["N", "8f", 0.052, 0.0092, 0.1613], ["H", "8f", 0.0612, 0.1983, 0.5217], ["H", "8f", 0.1388, 0.429, 0.8092], ["H", "8f", 0.1505, 0.4226, 0.5052], ["H", "8f", 0.1972, 0.3025, 0.9264], ["Sn", "4e", 0, 0.8803, 0.25], ["C", "8f", 0.0286, 0.1452, 0.4694], ["C", "8f", 0.146, 0.0092, 0.3882], ["C", "8f", 0.1739, 0.1446, 0.0825], ["C", "8f", 0.191, 0.0776, 0.4552], ["C", "8f", 0.2083, 0.0753, 0.148], ["S", "8f", 0.1745, 0.4182, 0.1409], ["Cl", "8f", 0.1919, 0.2457, 0.6806]], "relaxed_in": "r²SCAN+rVV10", "starting_structure": "a measured one from the Crystallography Open Database"}, "values": {"gap_slope_with_pressure_meV_per_GPa": -86.6, "gap_slope_with_log_volume_eV": 0.91, "least_direct_gap_slope_with_log_volume_eV": 0.51, "hydrostatic_bulk_modulus_GPa": 10.5}, "ground_state": {"method": "r²SCAN+rVV10", "program": "dft", "energy_above_hull_meV_per_atom": 253, "band_gap_eV": 2.75, "band_gap_with_spin_orbit_eV": 2.76, "magnetic_order": "none"}, "notes_on_the_results": {"notes": ["With 2% less and more volume (steps of 0.02 in ln V), and the shape and atoms relaxed, the pressure changes by +0.23 and −0.19 GPa, which is a bulk modulus of 10.5 GPa. Each 1% of volume changes a by 0.70%, b by 0.21% and c by 0.13%, and the angles too.", "The r²SCAN+rVV10 gap changes by −18 meV when squeezed and by +18 meV when stretched, so dE/d ln V is 0.91 eV and dE/dP is −86.6 meV per GPa.", "The least direct gap changes by −10 meV when squeezed and by +11 meV when stretched, so its dE/d ln V is 0.51 eV and its dE/dP is −48.6 meV per GPa.", "A slope of under 1 eV in the volume is within the method's error, so even its sign is unsure."]}, "run_times": {"this_property": ["r²SCAN+rVV10 relaxation in a fixed cell, 9 runs (50 atoms, 75 k-points): from 18 s (1 step) to 80 s (7 steps) on 16 vCPUs (Intel Xeon), summing to 7.4 min.", "r²SCAN+rVV10 single point with band energies, 3 runs (50 atoms, 16 k-points): from 19 s to 25 s (both of those: bands at 32 k-points) on 16 vCPUs (Intel Xeon), summing to 64 s.", "Together these used 2.3 vCPU-hours."]}}